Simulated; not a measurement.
{"formula": "LiTaO3", "space_group": "R3c", "property": "point defect", "of": {"defect": "interstitial O"}, "method": {"name": "HSE06 supercell at one k-point, with the atoms relaxed from where r²SCAN left them after a search in PBEsol, and corrected for its size, with r²SCAN's changes of energy in a larger supercell of 190 atoms", "program": "VASP 6.6.1, with our DFT code for the band gap and the permittivities, and pydefect 0.10.1 for the correction", "known_error": "This sort of defect wasn't checked systematically, but donors' levels deeper than 0.1 eV were 0.3 eV from measured ones on average, and anion vacancies' 0.5 eV; those tests had no larger supercell and no relaxation in the hybrid."}, "notes": ["Charges from +4 to −2 were calculated, in a supercell of 80 atoms whose images lie 10.3 Å apart. There, at one mean-value k-point, away from Γ, VASP relaxed 35 defect structures with PBEsol, and then, with r²SCAN, the best at each charge that the defect held. A relaxation stops, often at its first step in the second functional, once it is predicted to gain under 4 meV more in the first or 8 meV in the second, and that gain is counted. One that runs out of steps may have up to 50 meV left. The size correction (after Kumagai and Oba) uses a static permittivity of 33 to 39 by axis.", "Each charge's spin was chosen in PBEsol, at a k-point that splits degenerate levels, so a higher one may be the true one. Only its likeliest places were calculated, so a lower one may have been missed. Only the nearest neighbours are listed, so longer bonds may be left out.", "The remaining notes are on the crystal's structure and ground state.", "In a wide-gap oxide of Ti, V, Nb, Ta, Mo or W, the gap in r²SCAN is typically 0 to 15% below the measured edge of absorption, by our tests.", "With spin–orbit coupling a gap in r²SCAN is usually too narrow, so it needn't be nearer the real one than the gap without."], "caution": "The crystal's structure or ground state is in some doubt; see the notes after the results.", "values": {"host_band_gap_eV": 5.41, "stable_charges": [4, 3, 2, 1, 0, -2], "transition_levels": [{"charges": "+4/+3", "above_valence_band_eV": 0.44, "below_conduction_band_eV": 4.96}, {"charges": "+3/+2", "above_valence_band_eV": 0.54, "below_conduction_band_eV": 4.87}, {"charges": "+2/+1", "above_valence_band_eV": 1.53, "below_conduction_band_eV": 3.88}, {"charges": "+1/0", "above_valence_band_eV": 1.58, "below_conduction_band_eV": 3.82}, {"charges": "0/-2", "above_valence_band_eV": 2.9, "below_conduction_band_eV": 2.51}]}, "structure": {"cell": {"a": 5.136, "c": 13.8}, "sites": [["Li", "6a", 0, 0, 0], ["Ta", "6a", 0, 0, 0.2168], ["O", "18b", 0.0471, 0.3437, 0.2856]], "relaxed_in": "r²SCAN", "starting_structure": "a measured one from the Crystallography Open Database"}, "ground_state": {"method": "r²SCAN", "program": "our DFT code", "energy_above_hull_meV_per_atom": 0, "magnetic_order": "none"}, "notes_on_the_results": {"notes": ["VASP then relaxed the perfect cell and eight of the defect's structures in HSE06, on the same lattice. The perfect cell's atoms moved by up to 0.02 Å, which gained 0.08 eV, and the defect's structures were given the same moves beforehand. The valence-band top is the perfect cell's highest level, moved by r²SCAN's step from its k-point to the true top. The gap of 5.41 eV is HSE06's by our DFT code on r²SCAN's structure, plus the 0.02 eV by which relaxing widened it at the cell's k-point. These values leave out spin–orbit coupling, which narrows the ground state's gap by 0.13 eV.", "With r²SCAN, VASP also relaxed the states that are stable or nearly so in a larger supercell, of 190 atoms whose images lie 13.7 Å apart, and corrected them likewise. That changed their energies by +0.21 eV at +4, +0.06 eV at +3, +0.01 eV at +2, −0.11 eV at +1, −0.06 eV at 0, −0.02 eV at −1 and +0.03 eV at −2. HSE06 wasn't run in that cell, and its energies at those charges are given the same changes. A still larger cell might move a level by up to as much again, either way.", "As the Fermi level rises through the gap, the defect's charge goes from +4 to +3, then +2, then +1, then 0, then −2. (+4/+3) lies 0.44 eV above the valence-band top and 4.96 eV below the conduction-band bottom. (+3/+2) lies 0.54 eV above the valence-band top and 4.87 eV below the conduction-band bottom. (+2/+1) lies 1.53 eV above the valence-band top and 3.88 eV below the conduction-band bottom. (+1/0) lies 1.58 eV above the valence-band top and 3.82 eV below the conduction-band bottom. (0/−2) lies 2.90 eV above the valence-band top and 2.51 eV below the conduction-band bottom. It takes more than one electron at once (negative U), and there the charge −1 lies 0.41 eV higher.", "Counting from the valence-band top, the study from r²SCAN's energies, in HSE06's gap of 5.39 eV on r²SCAN's structure, has (+4/+3) at 0.29 eV; (+3/+2) at 0.83 eV; (+2/+1) at 1.40 eV; (+1/0) at 1.52 eV; (0/−2) at 2.79 eV.", "At a charge of −2, it has 2 Li at 1.93 to 2.10 Å, 2 Ta at 2.00 Å and 3 O at 2.24 to 2.30 Å, and 2 O atoms have moved 0.6 to 0.7 Å away from it. At a charge of 0, it has 1 O at 1.45 Å. At a charge of +1, with one unpaired electron and 89% of the atoms' spin on two O, it has 1 O at 1.31 Å. At a charge of +2, it has 2 O at 1.39 to 1.43 Å. At a charge of +3, with one unpaired electron and 47% of the atoms' spin on one O, it has 2 O at 1.33 to 1.36 Å.", "The defect's own relaxation in HSE06 gained 0.88 eV at +4, 0.24 eV at +3, 0.09 eV at +2, 0.15 eV at +1, 0.02 eV at 0, 0.01 eV at −1 and 0.02 eV at −2.", "The following capture's numbers are only for information, and aren't settled, since one of its two states isn't counted as stable. At a charge of −1 the defect can capture an electron from the conduction-band bottom, which frees 2.92 eV. The atoms then move, by 9.4 amu^½ Å in mass-weighted distance, and give 2.01 eV to phonons, so the emission peaks at 0.91 eV. Of that relaxation, 0.48 eV is the correction for the cell's size, mostly for the ions' polarisation beyond it. The motion and its forces are only those within the cell. By the forces that set off that motion, the phonons' mean energy is 73 meV, and so the Huang–Rhys factor is 28. That makes the band 0.90 eV wide at half its height in the cold, and 0.96 eV at 300 K. The two states' parabolas cross 0.10 eV up, which is the classical barrier to capture without light. Any error in HSE06's gap passes into these energies. This capture is at the level (−1/−2), 2.49 eV above the valence-band top and 2.92 eV below the conduction-band bottom. That isn't among the levels above, since the state at a charge of −1 misses being stable by 0.41 eV where it comes nearest. In that state, with one unpaired electron and 91% of the atoms' spin on two O, it has 2 O at 1.94 to 2.24 Å, 2 Ta at 2.03 Å and 1 Li at 2.03 Å.", "The charges +3 and +1 are stable by 0.05 eV at most, which is within this method's error, so they may not all be stable. In the study in r²SCAN, the last hole at a charge of +4 and +3 is bound hardly more deeply, if at all, than one that traps itself in the perfect crystal, which gains 0.79 eV with its self-interaction avoided. So it may belong or pass to the host, and those charges may not be stable. In such a compound of Ta, HSE06's gap may be too wide as well as too narrow, and the levels' depths err with it.", "The remaining notes are on the crystal's structure and ground state.", "Learned potentials relaxed some other structures of this formula and put them higher, and DFT didn't calculate them, so one may still be lower."]}, "run_times": {"this_property": ["Our DFT code, r²SCAN single point (10 atoms, 108 k-points): 4 s on 4 vCPUs (Intel Xeon 6975P-C).", "Our DFT code, HSE06 single point with band energies (10 atoms, 4×4×4 k-mesh, bands at 3 k-points): 14 s on 16 vCPUs (Intel Xeon).", "Our DFT code, r²SCAN single point with band energies (10 atoms, 6×6×6 k-mesh, bands at 4 k-points): 6 s on 4 vCPUs (AMD EPYC 9R45).", "Our DFT code, r²SCAN DFPT Γ-point phonons, permittivity and Born charges with their ground state (10 atoms, 108 k-points, 108-point k-mesh for the density and further k-points of its own for the field's response): 42 s on 4 vCPUs (Intel Xeon Platinum 8259CL).", "pydefect, finite-size charge corrections, 57 runs: 1 to 4 s each on 4 vCPUs, summing to 2.0 min.", "Its runs, timed or not, include those on the perfect crystal, and the semilocal search for the defect's structures."]}}